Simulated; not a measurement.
{"formula": "Al2W3O12", "space_group": "Pbcn", "property": "a first look at the mean thermal expansion and, from orthorhombic up, each axis's", "method": {"name": "quasi-harmonic phonons in a learned potential, starting from the crystal as relaxed in r²SCAN", "program": "the learned potential PET-OMat", "settings": {"potential": "PET-OMat"}, "run_in": "PET-OMat", "by_quantity": ["bulk modulus: PET-OMat, Reuss's bound at 300 K, on a structure that the potential relaxed and DFT didn't", "Grüneisen parameter: PET-OMat, quasi-harmonic to first order, on a structure that the potential relaxed and DFT didn't, at 300 K", "heat capacity: PET-OMat, quasi-harmonic to first order, at constant pressure, on a structure that the potential relaxed and DFT didn't, at 300 K", "linear thermal expansion: PET-OMat, quasi-harmonic to first order, on a structure that the potential relaxed and DFT didn't, at 300 K; a mean over directions", "mean linear thermal expansion: PET-OMat, quasi-harmonic to first order, on a structure that the potential relaxed and DFT didn't; a mean over directions"], "in_general": "The potential, not DFT, relaxes the crystal, whose phonons are calculated with it pulled and pushed. Grüneisen's relation gives the expansion, at the volume of 0 K. A potential's phonons can change erratically with strain. Which axis expands most is often wrong. The potential gives the forces and stresses. Our own scripts relax the crystal and take its compliance and force constants by finite differences, phonopy interpolates those, and the scripts sum over the modes.", "caveats": ["This first-order formula was chosen here over the full quasi-harmonic one because it matched measured expansions better, and this crystal may have been among those compared."]}, "caution": "Some of these results are doubtful; see the notes after them.", "values": {"mean_linear_thermal_expansion_at_300_K_by_a_learned_potential_in_10⁻⁶/K": -0.4, "mean_linear_thermal_expansion_from_300_to_1000_K_by_a_learned_potential_in_10⁻⁶/K": 0.9, "mean_Grüneisen_parameter_at_300_K_by_a_learned_potential": -0.04, "thermal_pressure_coefficient_at_300_K_by_a_learned_potential_in_MPa/K": -0.08, "Reuss_bulk_modulus_at_300_K_by_a_learned_potential_in_GPa": "66.3 (and 64.9 at 0 K without vibrations)", "heat_capacity_at_constant_pressure_at_300_K_by_a_learned_potential_in_J/(K·mol_of_atoms)": 18.1, "thermal_expansion_along_a_at_300_K_by_a_learned_potential_in_10⁻⁶/K": 3.5, "thermal_expansion_along_b_at_300_K_by_a_learned_potential_in_10⁻⁶/K": 2.7, "thermal_expansion_along_c_at_300_K_by_a_learned_potential_in_10⁻⁶/K": -7.3}, "structure": {"cell": {"a": 12.607, "b": 9.075, "c": 9.159}, "sites": [["Al", "8d", 0.1195, 0.2503, 0.0346], ["W", "4c", 0, 0.524, 0.25], ["W", "8d", 0.1448, 0.103, 0.3805], ["O", "8d", 0.0209, 0.1815, 0.4263], ["O", "8d", 0.0642, 0.3651, 0.8817], ["O", "8d", 0.0961, 0.4099, 0.165], ["O", "8d", 0.1394, 0.0902, 0.9076], ["O", "8d", 0.1703, 0.1369, 0.193], ["O", "8d", 0.2444, 0.1818, 0.4922]], "relaxed_in": "r²SCAN", "starting_structure": "a calculated one from the Materials Project"}, "notes_on_the_results": {"notes": ["Thermal expansion, quasi-harmonic to first order, in the learned potential PET-OMat, which learned PBE. The potential itself relaxed the crystal, to 16.38 Å³ per atom, and every value here is for that structure, which DFT didn't relax. The phonons are on a dense mesh, with the crystal pulled and pushed a little. The axes are those of its cell in Pbcn, with a = 12.96, b = 9.23 and c = 9.31 Å. The values along them are very unsure: the length of our pulls alone can part two equivalent directions by 10 × 10⁻⁶/K, as it did when hcp Zr was treated as orthorhombic. It leaves out electrons, spins, defects, melting and other changes of phase, and any anharmonicity beyond the modes' shift with strain. PET-OMat learned the oxides and fluorides of W with a Hubbard U.", "At 300 K the mean linear coefficient is −0.4 × 10⁻⁶/K: 3.5 along a, 2.7 along b and −7.3 along c. The mean coefficient is −2.7 at 100 K, −1.4 at 200 K, 0.3 at 400 K, 0.7 at 500 K, 1.2 at 700 K, 1.5 at 1000 K and 1.6 at 1300 K, and averages 0.9 from 300 to 1000 K. The modes and the stiffness are kept as at 0 K, so a real crystal's coefficient usually rises further when hot.", "At 300 K the coefficient is the mean Grüneisen parameter, −0.04, times the heat capacity, 1.83 J/(K cm³), over three times the bulk modulus, 66.3 GPa by Reuss's bound, all at the volume that zero-point motion gives at 0 K. The first two multiply to the thermal pressure coefficient, by which the pressure rises at fixed volume: −0.08 MPa/K.", "The lowest third of the modes, at 129 cm⁻¹ on average and with 55% of their kinetic energy on O, have a Grüneisen parameter of −0.80, and add −3.2 × 10⁻⁶/K to the mean coefficient. For the middle third (318 cm⁻¹, 82% on O) those are 0.29 and 1.0, and for the highest (757 cm⁻¹, 75% on O) 1.11 and 1.8.", "Modes with a negative Grüneisen parameter, which stiffen as the crystal swells, take 3.8 × 10⁻⁶/K from the mean coefficient, which is more than the rest adds. They lie at 72 cm⁻¹ on average, with 49% of their kinetic energy on O.", "If the cell were held, the thermal pressure would grow by 0.15 along a, 0.04 along b and −0.67 along c, in MPa/K. The compliances that turn that into strain, at the volume of 0 K, are S₁₁ = 11.6, S₂₂ = 9.34, S₃₃ = 10.1, S₁₂ = −1.39, S₁₃ = −2.74 and S₂₃ = −3.81 per TPa.", "Zero-point motion changes the static crystal's volume by +0.60%, and warming to 300 K by a further −0.15%. That takes the bulk modulus from the static crystal's 64.9 GPa to 66.3. The heat capacity at 300 K is 18.1 J/(K·mol of atoms) at constant volume, and 18.1 at constant pressure."], "on_the_method": {"caveats": ["The phonons are on a dense mesh, with the crystal pulled and pushed a little. The axes are those of its cell in Pbcn, with a = 12.96, b = 9.23 and c = 9.31 Å. The values along them are very unsure: the length of our pulls alone can part two equivalent directions by 10 × 10⁻⁶/K, as it did when hcp Zr was treated as orthorhombic. It leaves out electrons, spins, defects, melting and other changes of phase, and any anharmonicity beyond the modes' shift with strain."]}}, "run_times": {"this_calculation": ["The learned potential PET-OMat, relaxation (68 atoms): 40 s on 4 vCPUs (AMD EPYC).", "The learned potential PET-OMat, relaxation, and quasi-harmonic phonons in supercells (68-atom unit cell): 30 min on 16 vCPUs (AMD EPYC).", "Together these used 8.0 vCPU-hours."]}}